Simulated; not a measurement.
{"formula": "Ca8Ga2Al", "space_group": "Immm", "property": "relaxed structure and formation energy", "method": {"name": "r²SCAN", "program": "dft", "known_error": "On alloys and other crystals with few anions or none in our tests, it missed measured formation enthalpies by 0.05 eV per atom and volumes by 1.5% on average. Its competing phases and elements may have used any of our builds. Put on one zero, their energies agreed within 0.13 meV per atom in nine of ten, but about one magnetic run in fifty ended in another state."}, "notes": ["A learned potential took the relaxation's first steps, and DFT finished it. No distortion of lower symmetry was looked for, except any that an order of spins or orbitals brings, so the crystal may be unstable against one.", "The hull is built from a list of measured and predicted phases of these elements, in the same method. Most of those were relaxed by a learned potential and then loosely by DFT, which in a few left the potential's cell as it was.", "The states at the Fermi level are averaged over about 0.1 eV.", "A label such as Ca1 counts that element's sites, in the structure's order.", "The formation energy is relative to fcc Ca, α-Ga and fcc Al."], "caution": "Some of these results are doubtful; see the notes after them.", "structure": {"cell": {"a": 5.198, "b": 8.184, "c": 15.77}, "sites": [["Ca", "4g", 0, 0.3014, 0], ["Ca", "4i", 0, 0, 0.1501], ["Ca", "8l", 0, 0.2196, 0.3405], ["Ga", "4j", 0.5, 0, 0.3124], ["Al", "2b", 0, 0.5, 0.5]], "relaxed_in": "r²SCAN", "before_relaxation": {"source": "a calculated one from the Alexandria database", "space_group": "Immm", "cell": {"a": 5.237, "b": 8.275, "c": 15.698}, "sites": [["Ca", "4g", 0, 0.3026, 0], ["Ca", "4i", 0, 0, 0.1478], ["Ca", "8l", 0, 0.2207, 0.3398], ["Ga", "4j", 0.5, 0, 0.3146], ["Al", "2b", 0, 0.5, 0.5]]}}, "values": {"formation_energy_eV_per_atom": -0.222, "energy_above_hull_meV_per_atom": 74, "cohesive_energy_eV_per_atom": 2.58, "band_gap_eV": 0.0, "states_at_fermi_level_per_eV_per_atom": 0.31, "unenhanced_sommerfeld_coefficient_mJ_per_K2_per_mol_of_atoms": 0.72, "density_g_per_cm3": 2.41, "volume_Å3_per_atom": 30.49, "magnetic_order": "ferromagnetic", "kind_of_order_is_decided_in_this_method": false, "net_moment_μB_per_formula_unit": 0.55, "dimensions_of_bonding": 3, "is_polar": false, "nearest_neighbours_Å": {"Ca–Ga": 3.19, "Ca–Ca": 3.25, "Ca–Al": 3.41}, "neighbours": {"Ca1": "7 Ca (1 at 3.25, 2 at 3.42 and 4 at 3.62 Å), 2 Ga at 3.38 Å and 2 Al at 3.58 Å", "Ca2": "8 Ca (2 at 3.42, 4 at 3.47 and 2 at 3.50 Å), 2 Al at 3.52 Å and 2 Ga at 3.65 Å", "Ca3": "3 Ga (2 at 3.19 and 1 at 3.33 Å), 1 Al at 3.41 Å and 8 Ca at 3.47 to 3.89 Å", "Ga": "10 Ca at 3.19 to 3.65 Å", "Al": "12 Ca (4 at 3.41, 4 at 3.52 and 4 at 3.58 Å) [cuboctahedron]"}, "lowest_mixture_of_other_formulas": [{"formula": "Ca28Ga11", "space_group": "Imm2", "share_of_atoms": 0.645, "formation_energy_eV_per_atom": -0.362, "structure_is_from": "the Materials Project"}, {"formula": "Ca8Al3", "space_group": "P-1", "share_of_atoms": 0.333, "formation_energy_eV_per_atom": -0.185, "structure_is_from": "the Materials Project"}, {"formula": "Ca", "share_of_atoms": 0.022}], "energy_above_that_mixture_meV_per_atom": 74}, "notes_on_the_results": {"notes": ["Another structure of this formula, one from Alexandria in space group C2/m, lies 67 meV per atom below the crystal. That structure has a formation energy of −0.289 eV per atom and 31.3 Å³ per atom, and is listed with 11 atoms in its primitive cell. On its own mesh of k-points, that structure's gap is zero in r²SCAN.", "The magnetic order is undecided, since the lowest states are too close to rank with confidence. DFT often gives a metal weak moments that the real one lacks, so this one's may not be real."]}, "run_times": {"relaxation_and_ground_state": ["The learned potential PET-MAD, first guess at the structure, which DFT may not use (11 atoms): 10 s on 4 vCPUs (AMD EPYC).", "r²SCAN single point, 6 runs (11 atoms): from 7 s (120 k-points, light settings) to 45 s (128 k-points, spin-polarised, light settings) on 4 vCPUs, summing to 2.4 min.", "r²SCAN single point, 6 runs: from 11 s (11 atoms, 300 k-points) to 42 s (11 atoms, 300 k-points, spin-polarised) on 16 vCPUs (Intel Xeon), summing to 3.1 min.", "r²SCAN relaxation (11 atoms, 120 k-points, spin-polarised, 7 steps): 26 s on 16 vCPUs (Intel Xeon).", "r²SCAN single point with band energies (11 atoms, 300 k-points, bands at 136 k-points, spin-polarised): 79 s on 16 vCPUs (Intel Xeon).", "Together these used 88 vCPU-minutes."]}}